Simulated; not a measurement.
{"formula": "Y2Pd15Ag2", "space_group": "R-3m", "property": "electric field gradients and quadrupole couplings", "method": {"name": "r²SCAN", "program": "our DFT code", "known_error": "In our tests on 74 crystals, 83 quadrupole couplings of various elements lay typically 10% from the measured ones, and within 25% four times in five, though small ones can be far off."}, "notes": ["The gradients are for atoms at rest. Vzz is the tensor's principal value of largest size. A coupling is the size of eQVzz/h, for the isotope's tabulated quadrupole moment Q (Stone, IAEA, INDC(NDS)-0833, 2021). A site's number counts its element's sites in the structure's order."], "caution": "Some of these results are doubtful; see the notes after them.", "structure": {"cell": {"a": 9.052, "c": 13.593}, "sites": [["Y", "6c", 0, 0, 0.3448], ["Pd", "9d", 0.5, 0, 0.5], ["Pd", "18f", 0.3174, 0, 0], ["Pd", "18h", 0.1639, 0.8361, 0.4924], ["Ag", "6c", 0, 0, 0.0982]], "relaxed_in": "r²SCAN", "starting_structure": "a guess, made by putting other elements into a known structure and scaling its cell"}, "values": {"sites": {"Y": {"Vzz_1e21_V_per_m2": 6.39, "asymmetry": 0.0}, "Pd1": {"Vzz_1e21_V_per_m2": 2.2, "asymmetry": 0.8, "Vzz_axis": "at 63° to its shortest bond (to Pd)", "isotope": "105Pd", "quadrupole_coupling_size_MHz": 35.2, "highest_NQR_line_MHz": 9.62}, "Pd2": {"Vzz_1e21_V_per_m2": -1.66, "asymmetry": 0.97, "isotope": "105Pd", "quadrupole_coupling_size_MHz": 26.5, "highest_NQR_line_MHz": 7.05}, "Pd3": {"Vzz_1e21_V_per_m2": 4.05, "asymmetry": 0.17, "Vzz_axis": "at 60° to its shortest bond (to Pd)", "isotope": "105Pd", "quadrupole_coupling_size_MHz": 64.6, "highest_NQR_line_MHz": 19.3}, "Ag": {"Vzz_1e21_V_per_m2": 5.7, "asymmetry": 0.0}}}, "ground_state": {"method": "r²SCAN", "program": "our DFT code", "energy_above_hull_meV_per_atom": 67, "magnetic_order": "none"}, "notes_on_the_results": {"notes": ["By Löwdin's projections, Pd1's d orbitals hold 9.34 electrons, and dxy + dx²−y² − (dxz + dyz)/2 − dz² is −0.07, with z along the axis of Vzz; Pd2's d orbitals hold 9.38 electrons, and dxy + dx²−y² − (dxz + dyz)/2 − dz² is +0.11, with z along the axis of Vzz; Pd3's d orbitals hold 9.32 electrons, and dxy + dx²−y² − (dxz + dyz)/2 − dz² is −0.05, with z along the axis of Vzz. These counts move charge from anions to cations, so they compare only between sites with like neighbours, and to about 0.03 electron. A positive imbalance makes Vzz more positive, but uneven p orbitals, which aren't counted, often outweigh it.", "The gradient at Pd1, Pd2 and Pd3 is what is left of large parts that cancel. In our repeats of gradients over 0.3 × 10²¹ V/m² that passed our other checks, our DFT code's and VASP's sizes differed by over a quarter at 3 of 36 sites of Pd and 12 of 55 of Pt.", "At Y and Ag, a coarser mesh of k-points may change the gradient by up to a quarter, or by 0.04 × 10²¹ V/m² where it is small.", "Where the asymmetry is near 1, Vzz's sign and axis say little."]}, "run_times": {"this_property": ["Our DFT code, r²SCAN single point with electric field gradients, 2 runs (19 atoms): 22 s (7×7×7 k-mesh) and 43 s (9×9×9 k-mesh) on 16 vCPUs (Intel Xeon).", "Our DFT code, r²SCAN single point (19 atoms, 7×7×7 k-mesh): 26 s on 16 vCPUs (Intel Xeon).", "Together these used 24 vCPU-minutes."]}}